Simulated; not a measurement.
{"formula": "GaAlSb2", "space_group": "P-4m2", "property": "a dopant's or impurity's charge states, levels and formation energy", "of": {"defect": "Ta on Al's site"}, "series": ["Guests on Al's site in GaAlSb2 (P-4m2)", "Ta on Al's site in different crystals"], "results": {"r²SCAN+rVV10": {"method": {"name": "r²SCAN+rVV10 supercell at one k-point, searched from several starting structures in PBEsol, corrected for its size, and set against HSE06's band edges, with the energies of the states that are stable or nearly so from a larger supercell of 96 atoms at four k-points", "program": "VASP 6.6.1 for the supercells and the alignment of the band edges, and our DFT code for the host's permittivities, gap in HSE06 and competing phases, with our own scripts for the search, the relaxations and the size correction", "known_error": "As it's run here, against 33 measured levels of 4d and 5d metals on a site (21 in Si or Ge), this method was 0.18 eV off on average, or 14% of the gap (35% at worst), and mostly too high, where guessing mid-gap is 26% off. Any that it didn't find in the gap (5) count as at its edge. That passed our mark. The tests of the method as it's run here weren't blind: the calculation, and our rules for which values count, were refined after results on those cases had been seen, though nothing was fitted to them. Formation energies were checked only for 8 interstitial 3d metals in Si, and were 0.43 eV (16%) from measured ones on average, and mostly too low.", "formation_energies": "They are VASP's, all raised by 0.03 eV, which is our DFT code's difference from it on single points at a charge of 0, each with its own elements. That is because VASP's PAW files here are lighter."}, "values": {"host_band_gap_in_HSE06_eV": 1.09, "stable_charges": [1, 0], "transition_levels": [{"charges": "+1/0", "above_valence_band_eV": 0.29, "below_conduction_band_eV": 0.8}], "formation_energy_with_fermi_level_at_valence_band_top_eV": {"+2": 2.66, "+1": 2.6, "0": 2.9, "-1": 4.32, "-2": 5.95, "-3": 7.02}, "formation_energy_with_fermi_level_in_mid_gap_eV": 2.9, "growth_for_these_energies": {"favours_the_defect": "most", "chemical_potentials_from_elements_at_0_K_eV": {"Ta": -0.41, "Al": -0.38}, "in_equilibrium_with": ["solid GaSb from the Materials Project", "solid TaSb₂ from the Materials Project", "solid AlSb from the Materials Project", "solid Ta₃Ga₂ from the Materials Project"]}, "unpaired_electrons": {"+1": 1, "0": 2}, "capture_of_a_carrier": {"check_of_the_relaxation_energy": {"method": "r²SCAN+rVV10 in VASP, on its own structures, corrected for each cell's size", "in_the_first_supercell_at_one_k_point_eV": 0.06, "in_96_atoms_with_four_k_points_eV": 0.06}, "charge_before": 1, "captures": "electron", "zero_phonon_line_eV": 0.8, "relaxation_energy_eV": 0.06, "mean_phonon_energy_meV": null, "huang_rhys_factor": null, "classical_barrier_to_nonradiative_capture_eV": null, "emission_peak_if_radiative_eV": 0.74, "emission_width_at_300_K_eV": 0.13}}, "bader_charges": {"method": "Bader's partition of r²SCAN+rVV10's density in our DFT code, on VASP's structures and spins, in units of e. They are usually much smaller than formal charges.", "by_the_cell's_charge": {"+1": {"guest": 1.11, "atom_that_it_replaces": 1.84, "nearest_neighbours": [{"element": "Sb", "count": 4, "mean_charge": -0.87, "in_the_perfect_crystal": -1.12}]}, "0": {"guest": 1.0, "atom_that_it_replaces": 1.84, "nearest_neighbours": [{"element": "Sb", "count": 4, "mean_charge": -0.91, "in_the_perfect_crystal": -1.12}]}}}, "second_code": {"method": "Our DFT code repeated the stable states in r²SCAN+rVV10 as single points on VASP's structures and spins, with its own PAW files and its own energies of the elements. It then searched each for a lower electronic state, with the spin free and the atoms held. The structures, the band edges, any change in a larger supercell and any hydrogen-like estimate are taken from the first calculation, so those aren't checked.", "levels_above_valence_band": {"(+1/0)": {"VASP_eV": 0.29, "dft_eV": 0.29, "difference_as_percent_of_the_gap": 0.2}}, "formation_energy_from_the_elements_in_mid_gap": {"VASP_eV": 2.83, "dft_eV": 2.86, "difference_as_percent": 1.0}, "search_by_charge": {"+1": "It found no state more than 0.05 eV lower.", "0": "It found no state more than 0.05 eV lower."}}}, "HSE06": {"method": {"name": "HSE06 supercell at one k-point, with the atoms relaxed from where r²SCAN+rVV10 left them after a search in PBEsol, and corrected for its size, with r²SCAN+rVV10's changes of energy in a larger supercell of 96 atoms at four k-points", "program": "Our DFT code, after the semilocal runs in VASP 6.6.1, with our own scripts for the search, the relaxations and the size correction", "known_error": "As it's run here, against 33 measured levels of 4d and 5d metals on a site (21 in Si or Ge), this method was 0.12 eV off on average, or 10% of the gap (32% at worst), and mostly too high, where guessing mid-gap is 26% off. Any that it didn't find in the gap (6) count as at its edge. That passed our mark. The tests of the method as it's run here weren't blind: the calculation, and our rules for which values count, were refined after results on those cases had been seen, though nothing was fitted to them."}, "values": {"host_band_gap_eV": 1.09, "stable_charges": [1, 0], "transition_levels": [{"charges": "+1/0", "above_valence_band_eV": 0.22, "below_conduction_band_eV": 0.87}], "capture_of_a_carrier": {"check_of_the_relaxation_energy": {"method": "r²SCAN+rVV10 in VASP, on its own structures, corrected for each cell's size", "in_the_first_supercell_at_one_k_point_eV": 0.06, "in_96_atoms_with_four_k_points_eV": 0.06}, "charge_before": 1, "captures": "electron", "zero_phonon_line_eV": 0.87, "relaxation_energy_eV": 0.07, "mean_phonon_energy_meV": null, "huang_rhys_factor": null, "classical_barrier_to_nonradiative_capture_eV": null, "emission_peak_if_radiative_eV": 0.81, "emission_width_at_300_K_eV": 0.14}}}, "DD-RSH-CAM": {"method": {"name": "DD-RSH-CAM supercell at one k-point, with the atoms relaxed from where r²SCAN+rVV10 left them after a search in PBEsol, and corrected for its size, with r²SCAN+rVV10's changes of energy in a larger supercell of 96 atoms at four k-points", "program": "Our DFT code, after the semilocal runs in VASP 6.6.1, with our own scripts for the search, the relaxations and the size correction", "known_error": "As it's run here, against 31 measured levels of 4d and 5d metals on a site (21 in Si or Ge), this method was 0.17 eV off on average, or 13% of the gap (32% at worst), and mostly too high, where guessing mid-gap is 25% off. Any that it didn't find in the gap (6) count as at its edge. That passed our mark. It gave no value for 2 more. The tests of the method as it's run here weren't blind: the calculation, and our rules for which values count, were refined after results on those cases had been seen, though nothing was fitted to them."}, "values": {"host_band_gap_eV": 1.16, "stable_charges": [1, 0], "transition_levels": [{"charges": "+1/0", "above_valence_band_eV": 0.19, "below_conduction_band_eV": 0.97}], "capture_of_a_carrier": {"check_of_the_relaxation_energy": {"method": "r²SCAN+rVV10 in VASP, on its own structures, corrected for each cell's size", "in_the_first_supercell_at_one_k_point_eV": 0.06, "in_96_atoms_with_four_k_points_eV": 0.06}, "charge_before": 1, "captures": "electron", "zero_phonon_line_eV": 0.97, "relaxation_energy_eV": 0.06, "mean_phonon_energy_meV": null, "huang_rhys_factor": null, "classical_barrier_to_nonradiative_capture_eV": null, "emission_peak_if_radiative_eV": 0.91, "emission_width_at_300_K_eV": 0.13}}}}, "agreement": "The functionals r²SCAN+rVV10, HSE06 and DD-RSH-CAM agree that this defect can turn positive (a donor level), and that it is stable at a charge of +1 and 0. A level counts here however deep it is, and needn't dope the crystal. The one level that can be compared is (+1/0): r²SCAN+rVV10, HSE06 and DD-RSH-CAM put it 27%, 20% and 16% of the way up their gaps, and differ by 11% of the gap. These results aren't independent: the hybrids start from r²SCAN+rVV10's structures and spins, or from each other's, and try no other charge, and r²SCAN+rVV10 takes HSE06's band edges.", "formation_energy_from_the_elements_in_mid_gap": {"about": "The guest comes from its element at 0 K, and any atom that it replaces returns to its own, so no compound limits their chemical potentials. The Fermi level is in the middle of HSE06's gap, and each method has its own lowest charge there. The elements have r²SCAN's structures and magnetic orders in each method, but for weak moments and moves worth under 0.05 eV, and any change that r²SCAN found in a larger supercell is added in each. Unless it's noted otherwise, the r²SCAN and rev-vdW-DF2 values are VASP's, shifted by our DFT code's difference from it on single points in r²SCAN. The HSE06 value comes from the same code and supercells as its levels, with no dispersion forces. The rev-vdW-DF2 value comes from single points in VASP on r²SCAN's structures and spins, at each charge within 0.5 eV of the lowest in r²SCAN. HSE06's and rev-vdW-DF2's formation energies haven't been checked against measurements. HSE06's value rests on elemental Ta, and a hybrid is poorly suited to a metal with partly filled d bands.", "r²SCAN+rVV10": {"program": "VASP, shifted towards our DFT code", "charge": 0, "energy_eV": 2.86}, "HSE06": {"program": "our DFT code", "charge": 0, "energy_eV": 2.9, "by_charge_with_fermi_level_at_valence_band_top_eV": {"+1": 2.69, "0": 2.9}}, "rev-vdW-DF2": {"program": "VASP, shifted towards our DFT code", "charge": 0, "energy_eV": 3.17}, "agreement": {"on_the_sign": "they agree", "spread_eV": 0.31, "spread_as_percent_of_the_mean_size": 10}}, "explaining_quantities": {"about": "These are for the first supercell, and the charges that came out stable, except those whose energy is only an estimate. Each functional relaxes from the last one's structure, and stops once it's predicted to gain under 8 meV more (16 in r²SCAN, after its first step), so distances may be a few hundredths of an Å off its own minimum, or still the last one's. One k-point can split bonds that should be equal, by as much as 6% for a soft centre in a narrow gap, and so a splitting of that size doesn't show a real distortion. A guest's move off its site may be false too. Orbitals are Kohn–Sham ones at the supercell's one k-point, which misses the band edges, and count from that functional's own valence-band top with no correction for the cell's charge, so they aren't transition levels. The nearest atoms needn't all be bonded.", "host_band_edges_on_r²SCAN+rVV10's_structure_with_the_mean_potentials_aligned": {"r²SCAN+rVV10": {"valence_band_top_eV": 0.0, "conduction_band_bottom_eV": 0.73}, "HSE06": {"valence_band_top_eV": -0.23, "conduction_band_bottom_eV": 0.86}}, "host_static_permittivity_in_r²SCAN_principal_values": [13.6, 13.6, 13.6], "r²SCAN+rVV10": {"moments_and_shares": "within VASP's atomic spheres", "nearest_atoms_of_the_replaced_atom_Å": {"Sb": [2.66, 2.66, 2.66, 2.66]}, "by_charge": {"+1": {"nearest_atoms_Å": {"Sb": [2.71, 2.72, 2.72, 2.72]}, "guest_off_its_site_Å": 0.04, "largest_move_of_a_host_atom_Å": 0.09, "the_cell's_moment_μB": 1, "moment_on_the_guest_μB": 0.66, "highest_filled_orbital": {"eV": -0.12, "percent_on_the_guest": 57}, "lowest_empty_orbital": {"eV": 0.3, "percent_on_the_guest": 72}}, "0": {"nearest_atoms_Å": {"Sb": [2.73, 2.73, 2.73, 2.73]}, "guest_off_its_site_Å": 0.03, "largest_move_of_a_host_atom_Å": 0.09, "the_cell's_moment_μB": 2, "moment_on_the_guest_μB": 1.19, "highest_filled_orbital": {"eV": 0.08, "percent_on_the_guest": 69}, "lowest_empty_orbital": {"eV": 1.2, "percent_on_the_guest": 40}}}}, "HSE06": {"moments_and_shares": "Hirshfeld's and Voronoi's, in our DFT code", "nearest_atoms_of_the_replaced_atom_Å": {"Sb": [2.65, 2.65, 2.66, 2.66]}, "by_charge": {"+1": {"no_atom_moved_in_this_functional": true, "nearest_atoms_Å": {"Sb": [2.71, 2.71, 2.71, 2.71]}, "guest_off_its_site_Å": 0.04, "largest_move_of_a_host_atom_Å": 0.09, "the_cell's_moment_μB": 1, "moment_on_the_guest_μB": 0.83, "highest_filled_orbital": {"eV": -0.23, "percent_on_the_guest": 34}, "lowest_empty_orbital": {"eV": 0.72, "percent_on_the_guest": 53}}, "0": {"no_atom_moved_in_this_functional": true, "nearest_atoms_Å": {"Sb": [2.72, 2.72, 2.73, 2.73]}, "guest_off_its_site_Å": 0.03, "largest_move_of_a_host_atom_Å": 0.09, "the_cell's_moment_μB": 2, "moment_on_the_guest_μB": 1.51, "highest_filled_orbital": {"eV": 0.0, "percent_on_the_guest": 48}, "lowest_empty_orbital": {"eV": 1.58, "percent_on_the_guest": 30}}}}, "DD-RSH-CAM": {"moments_and_shares": "Hirshfeld's and Voronoi's, in our DFT code", "nearest_atoms_of_the_replaced_atom_Å": {"Sb": [2.65, 2.65, 2.65, 2.65]}, "by_charge": {"+1": {"nearest_atoms_Å": {"Sb": [2.71, 2.71, 2.71, 2.71]}, "guest_off_its_site_Å": 0.04, "largest_move_of_a_host_atom_Å": 0.09, "the_cell's_moment_μB": 1, "moment_on_the_guest_μB": 0.84, "highest_filled_orbital": {"eV": -0.24, "percent_on_the_guest": 32}, "lowest_empty_orbital": {"eV": 0.71, "percent_on_the_guest": 52}}, "0": {"nearest_atoms_Å": {"Sb": [2.72, 2.72, 2.72, 2.72]}, "guest_off_its_site_Å": 0.03, "largest_move_of_a_host_atom_Å": 0.09, "the_cell's_moment_μB": 2, "moment_on_the_guest_μB": 1.53, "highest_filled_orbital": {"eV": -0.07, "percent_on_the_guest": 44}, "lowest_empty_orbital": {"eV": 1.59, "percent_on_the_guest": 30}}}}}, "structure": {"host": {"relaxed_in": "r²SCAN+rVV10", "relaxed_by": "our DFT code", "cell": {"a": 4.338, "c": 6.129}, "sites": [["Ga", "1a", 0, 0, 0], ["Al", "1c", 0.5, 0.5, 0.5], ["Sb", "2g", 0, 0.5, 0.2487]], "starting_structure": "an ordered model of a disordered alloy, made by putting other elements into a structure from the Materials Project or the Crystallography Open Database and relaxing it with the learned potential PET-OMat"}, "defect_in_r²SCAN+rVV10": {"supercell_vectors_Å": [[-4.338, -8.677, -6.129], [4.338, -8.677, 6.129], [-8.677, 4.338, 6.129]], "the_16_nearest_atoms_from_the_guest_by_charge_Å": {"+1": [["Sb", 2.16, -0.02, -1.64], ["Sb", -2.18, 0.0, -1.62], ["Sb", -0.01, -2.22, 1.56], ["Sb", -0.01, 2.22, 1.56], ["Al", 4.31, -0.02, -0.01], ["Al", 0.01, 4.35, -0.07], ["Al", -4.35, -0.01, -0.02], ["Ga", 2.2, -2.18, 3.06], ["Ga", 2.2, 2.18, 3.06], ["Al", 0.0, -4.36, -0.07], ["Ga", -2.22, 2.17, 3.06], ["Ga", -2.22, -2.18, 3.07], ["Ga", -2.17, 2.21, -3.14], ["Ga", 2.17, 2.2, -3.14], ["Ga", -2.18, -2.21, -3.13], ["Ga", 2.15, -2.23, -3.15]], "0": [["Sb", 0.02, 2.23, 1.57], ["Sb", 2.21, -0.01, -1.6], ["Sb", -2.21, -0.01, -1.6], ["Sb", 0.0, -2.24, 1.57], ["Al", 0.01, 4.34, -0.04], ["Ga", -2.18, 2.18, 3.06], ["Al", 4.35, -0.01, -0.01], ["Al", -4.35, -0.01, -0.03], ["Ga", 2.19, -2.19, 3.06], ["Al", 0.01, -4.36, -0.04], ["Ga", 2.2, 2.19, 3.07], ["Ga", -2.19, -2.19, 3.08], ["Ga", -2.17, 2.18, -3.12], ["Ga", 2.19, 2.17, -3.12], ["Ga", 2.18, -2.2, -3.11], ["Ga", -2.17, -2.2, -3.12]]}}}, "notes": {"on all the methods": ["Charges from +2 to −4 were calculated, in a supercell of 48 atoms whose images lie 11.5 Å apart. There, at one mean-value k-point, away from Γ, VASP relaxed 64 defect structures with PBEsol, and then, with r²SCAN+rVV10, the best at each charge that the defect held. A relaxation stops, often at its first step in the second functional, once it is predicted to gain under 4 meV more in the first or 8 meV in the second (16 after its first step), and that gain is counted. One that runs out of steps may have up to 50 meV left. The size correction (after Kumagai and Oba) uses a static permittivity of 13.6. Of the structures in PBEsol, 24 began from random distortions, at charges of +2, +1, 0 and −1. Where PBEsol left other forms near the best there, the lowest few were relaxed in r²SCAN+rVV10 too. Last, nine in PBEsol began from the best structure of a nearby charge. That stage found no clearly lower state that is counted.", "Only the nearest neighbours are listed, so longer bonds may be left out.", "Every value leaves out spin–orbit coupling, which in r²SCAN+rVV10 narrows the host's gap by 0.21 eV (28%). It is strong in the 5d shell of Ta, so any level or spin that involves that shell is less sure.", "The host was relaxed with its symmetry kept. On a coarser k-mesh that both codes took, VASP's gap with the supercell's PAW files differs from our DFT code's in HSE06 by +0.032 eV (+2.9%), and in DD-RSH-CAM by +0.132 eV (+11.2%). The conduction-band bottom is set by our DFT code's gap, so depths below it from VASP's cells would change by as much against VASP's own.", "DD-RSH-CAM's share of exact exchange comes from the electronic permittivity in r²SCAN, and wasn't made self-consistent. Fitted to the screening in the random-phase approximation on r²SCAN's bands, its inverse range is 1.15 Å⁻¹.", "The search can still miss a lower structure. In 91 settled defects of a random sample, twelve further random starting structures at each charge that they held lowered the least energy at some Fermi level by over 0.1 eV in 11, in r²SCAN's first supercell. The median of those falls was 0.4 eV (17% of the gap), and the largest 1.9 eV. Counting unstable charges too, 27 of 424 states fell by over 0.1 eV. This record's values include no such further random structures.", "To scale any error here, 0.1 eV is 9.1% of this crystal's gap in HSE06. The tests and other runs of ours that the methods' notes cite mostly used earlier builds of the programs."], "on r²SCAN+rVV10": ["Aligned by the mean electrostatic potential, HSE06's valence-band top lies 0.23 eV below r²SCAN+rVV10's, and its conduction-band bottom 0.13 eV above r²SCAN+rVV10's, whose gap is 0.73 eV with the supercell's settings. Unless it is said below, a deep level stays put while those edges move, so its depth changes by that edge's shift.", "With r²SCAN+rVV10, VASP also relaxed the states that are stable or nearly so in a larger supercell, of 96 atoms whose images lie 15.0 Å apart, and corrected them likewise. That changed their energies by +0.09 eV at +2, +0.08 eV at +1 and +0.08 eV at 0. In that cell they and the perfect crystal were last relaxed with four k-points in place of one, which by itself changed their energies by up to 0.10 eV. The results include those changes, while the structures and the relaxation that follows a capture are the first cell's. Any other charge takes the change of the nearest one that was repeated. Counting from the valence-band top, the first cell alone gave (+1/0) at 0.29 eV.", "No negative state was found to be stable in the gap (though the crossing (0/−1) lies only 0.33 eV inside the conduction band).", "At a charge of +1, with one unpaired electron and 77% of the atoms' spin on one Ta, it has 4 Sb at 2.72 Å, where Al had 4 Sb at 2.66 Å. At a charge of 0, with two unpaired electrons and 79% of the atoms' spin on one Ta, it has 4 Sb at 2.73 Å, where Al had 4 Sb at 2.66 Å.", "These energies put the crystal 4 meV per atom above its competing phases of other formulas, which is within the functional's error, so it is taken as level with them, which narrows the chemical potentials' range or fixes them.", "At a charge of +1 the defect can capture an electron from the conduction-band bottom, which frees 0.80 eV. The atoms then move, by 1.3 amu^½ Å in mass-weighted distance, and give 0.06 eV to phonons, so the emission peaks at 0.74 eV. They relax too little within the cell for the phonons' energy to be told from noise, but by a classical estimate the band is 0.13 eV wide at half its height at 300 K. As it came, that energy is 27 meV, for a Huang–Rhys factor of 2.1, which is only for information. The two states' parabolas cross 2.4 eV up, which is the classical barrier to capture without light. Any error in HSE06's gap passes into these energies. This isn't the light of a transition within Ta's own d or f shells, which wasn't calculated. With so little relaxation the barrier can't be told from noise either. In our tests of an earlier version of this method in GaN, emission peaks were 0.15 to 0.9 eV too low, or 4 to 26% of its gap.", "Where Ta has a partly filled d or f shell, its levels are less sure, since r²SCAN misplaces such a shell.", "With the Fermi level at the valence-band top, the formation energy is 8.37 eV at a charge of −4. By these runs that charge is never stable, and in a larger cell the defect may not keep it.", "The chemical potentials rest on energies at 0 K in r²SCAN+rVV10, by our DFT code, of the elements, the host and any competing phases, each relaxed within its symmetry and searched for lower magnetic states in small cells. Those phases were picked from lists of known and predicted crystals by earlier calculations and learned potentials' estimates, so one may have been missed. Unmeasured cells that seem to be only the host with a little of the guest weren't counted."], "on HSE06": ["Our DFT code then relaxed the perfect cell and eight of the defect's structures in HSE06, on the same lattice but without dispersion forces. The perfect cell's atoms moved by up to 0.01 Å, which gained 0.00 eV, and the defect's structures were given the same moves beforehand. The valence-band top and the gap of 1.09 eV are HSE06's by our DFT code for the crystal's own cell, whose atoms were relaxed likewise, but on a k-mesh and with its symmetry kept. That hardly changed the gap.", "At each structure's end our DFT code searched for a lower electronic state, with the net spin free. The atoms were held in that search, so it can miss a state that is lower only once they have moved. For the states that count it found none more than 0.03 eV lower.", "With r²SCAN+rVV10, VASP also relaxed the states that are stable or nearly so in a larger supercell, of 96 atoms whose images lie 15.0 Å apart, and corrected them likewise. That changed their energies by +0.09 eV at +2, +0.08 eV at +1 and +0.08 eV at 0. In that cell they and the perfect crystal were last relaxed with four k-points in place of one, which by itself changed their energies by up to 0.10 eV. HSE06 wasn't run in that cell, and its energies at those charges are given the same changes. Any other charge takes the change of the nearest one that was repeated.", "As the Fermi level rises through the gap, the defect's charge goes from +1 to 0. (+1/0) lies 0.22 eV above the valence-band top and 0.87 eV below the conduction-band bottom. No negative state was found to be stable in the gap (though the crossing (0/−1) lies only 0.31 eV inside the conduction band).", "Counting from the valence-band top, the study from r²SCAN+rVV10's energies, in the same gap, has (+1/0) at 0.29 eV.", "At a charge of +1, with one unpaired electron and 81% of the atoms' spin on one Ta, it has 4 Sb at 2.71 Å, where Al had 4 Sb at 2.66 Å. At a charge of 0, with two unpaired electrons and 76% of the atoms' spin on one Ta, it has 4 Sb at 2.72 Å, where Al had 4 Sb at 2.66 Å.", "The defect's own relaxation in HSE06 gained 0.00 eV at +2, 0.00 eV at +1, 0.00 eV at 0, 0.01 eV at −1, 0.02 eV at −2, 0.02 eV at −3 and 0.01 eV at −4.", "At a charge of +1 the defect can capture an electron from the conduction-band bottom, which frees 0.87 eV. The atoms then move, by 1.3 amu^½ Å in mass-weighted distance, and give 0.07 eV to phonons, so the emission peaks at 0.81 eV. They relax too little within the cell for the phonons' energy to be told from noise, but by a classical estimate the band is 0.14 eV wide at half its height at 300 K. As it came, that energy is 27 meV, for a Huang–Rhys factor of 2.5, which is only for information. The two states' parabolas cross 2.5 eV up, which is the classical barrier to capture without light. Any error in HSE06's gap passes into these energies. This isn't the light of a transition within Ta's own d or f shells, which wasn't calculated. With so little relaxation the barrier can't be told from noise either. This hybrid's light, as it's calculated here, wasn't checked against measurement.", "Where Ta has a partly filled d or f shell, its levels are less sure, since its starting structures and spins come from semilocal functionals, and a hybrid too can misplace such a shell."], "on DD-RSH-CAM": ["Our DFT code then relaxed the perfect cell and eight of the defect's structures in DD-RSH-CAM, on the same lattice but without dispersion forces. The perfect cell's atoms moved by up to 0.02 Å, which gained 0.02 eV, and the defect's structures were given the same moves beforehand. The valence-band top and the gap of 1.16 eV are DD-RSH-CAM's by our DFT code for the crystal's own cell, whose atoms were relaxed likewise, but on a k-mesh and with its symmetry kept. That narrowed the gap by 0.01 eV. DD-RSH-CAM's share of exact exchange falls from 100% at short range to 8% at long range, which is the inverse of the crystal's electronic permittivity, and is half way between at 0.4 Å.", "At each structure's end our DFT code searched for a lower electronic state, with the net spin free. The atoms were held in that search, so it can miss a state that is lower only once they have moved. For the states that count it found none more than 0.03 eV lower.", "With r²SCAN+rVV10, VASP also relaxed the states that are stable or nearly so in a larger supercell, of 96 atoms whose images lie 15.0 Å apart, and corrected them likewise. That changed their energies by +0.09 eV at +2, +0.08 eV at +1 and +0.08 eV at 0. In that cell they and the perfect crystal were last relaxed with four k-points in place of one, which by itself changed their energies by up to 0.10 eV. DD-RSH-CAM wasn't run in that cell, and its energies at those charges are given the same changes. Any other charge takes the change of the nearest one that was repeated.", "As the Fermi level rises through the gap, the defect's charge goes from +1 to 0. (+1/0) lies 0.19 eV above the valence-band top and 0.97 eV below the conduction-band bottom. No negative state was found to be stable in the gap (though the crossing (0/−1) lies only 0.24 eV inside the conduction band).", "Counting from the valence-band top, the study from r²SCAN+rVV10's energies, in HSE06's gap of 1.1 eV, has (+1/0) at 0.29 eV. That puts (+1/0) 0.80 eV below HSE06's conduction-band bottom.", "At a charge of +1, with one unpaired electron and 82% of the atoms' spin on one Ta, it has 4 Sb at 2.71 Å, where Al had 4 Sb at 2.65 Å. At a charge of 0, with two unpaired electrons and 76% of the atoms' spin on one Ta, it has 4 Sb at 2.72 Å, where Al had 4 Sb at 2.65 Å.", "At a charge of −4 it can rearrange, but the best such structure that was found misses being stable by 0.70 eV where it comes nearest: it has 2 Ga at 2.63 Å, 4 Sb at 2.64 to 2.90 Å and 1 Al at 2.65 Å, where Al had 4 Sb at 2.65 Å, and lies 1.1 Å off the site, and 2 Ga atoms have moved 1.4 Å towards the defect's site, and two Sb have formed a bond of 3.33 Å.", "The defect's own relaxation in DD-RSH-CAM gained 0.00 eV at +2, 0.00 eV at +1, 0.00 eV at 0, 0.02 eV at −1, 0.03 eV at −2, 0.03 eV at −3 and 0.02 eV at −4.", "At a charge of +1 the defect can capture an electron from the conduction-band bottom, which frees 0.97 eV. The atoms then move, by 1.4 amu^½ Å in mass-weighted distance, and give 0.06 eV to phonons, so the emission peaks at 0.91 eV. They relax too little within the cell for the phonons' energy to be told from noise, but by a classical estimate the band is 0.13 eV wide at half its height at 300 K. As it came, that energy is 27 meV, for a Huang–Rhys factor of 2.3, which is only for information. The two states' parabolas cross 3.4 eV up, which is the classical barrier to capture without light. Any error in DD-RSH-CAM's gap passes into these energies. This isn't the light of a transition within Ta's own d or f shells, which wasn't calculated. With so little relaxation the barrier can't be told from noise either. This hybrid's light, as it's calculated here, wasn't checked against measurement.", "Where Ta has a partly filled d or f shell, its levels are less sure, since its starting structures and spins come from semilocal functionals, and a hybrid too can misplace such a shell."]}, "run_times": ["HSE06 single point, with a search for lower states, in our DFT code, 2 runs (48 atoms): 128 to 905 s each on 8 vCPUs (AMD EPYC, Intel Xeon).", "HSE06 relaxation, with a search for lower states, in our DFT code, 9 runs (48 atoms): 73 to 988 s each on 8 vCPUs (AMD EPYC, Intel Xeon).", "HSE06 band edges of the host in our DFT code (4 atoms): 7 s on 16 vCPUs (AMD EPYC).", "HSE06 relaxation of the host's own cell in our DFT code (4 atoms): 20 s on 8 vCPUs (Intel Xeon).", "HSE06 band edges of the host in our DFT code (4 atoms): 28 s on 8 vCPUs (Intel Xeon).", "DD-RSH-CAM single point, with a search for lower states, in our DFT code, 2 runs (48 atoms): 149 to 636 s each on 8 vCPUs (AMD EPYC, Intel Xeon).", "DD-RSH-CAM relaxation, with a search for lower states, in our DFT code, 9 runs (48 atoms): 109 to 828 s each on 8 vCPUs (AMD EPYC, Intel Xeon).", "DD-RSH-CAM band edges of the host in our DFT code (4 atoms): 7 s on 16 vCPUs (AMD EPYC).", "DD-RSH-CAM relaxation of the host's own cell in our DFT code (4 atoms): 11 s on 8 vCPUs (AMD EPYC).", "DD-RSH-CAM band edges of the host in our DFT code (4 atoms): 43 s on 8 vCPUs (Intel Xeon).", "HSE06 single point of a reference in our DFT code, 2 runs (1 atoms): 11 to 13 s each on 8 vCPUs (AMD EPYC).", "r²SCAN+rVV10 single point, with a search for lower states, in our DFT code, 3 runs (48 atoms): 49 to 60 s each on 8 vCPUs (AMD EPYC).", "r²SCAN+rVV10 single point of a reference in our DFT code, 2 runs (1 atoms): 4 s each on 8 vCPUs (AMD EPYC)."]}